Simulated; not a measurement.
{"series": "A molecule breaks one of a surface atom's bonds (the proton's relay: none; the surface: Si(100)-(2×1), with one F on each dimer atom; the site: 1; the bond: to *Si (a back bond); the atom's end groups: F; the atom's bonds to the solid: 3; the reacting element: Ge)", "what_changes": "the etchant", "about": "These values are gathered from the members' own records, and the series may have further members that aren't given here. A pair of members is compared in the methods that have both. The methods disagree on it if two put it in opposite orders, each by more than any stated margin, and it's otherwise too close to tell if one is within that margin. Signs are counted likewise. A percentage is null where the mean size is within the margin. Agreement between methods doesn't show that they're right.", "quantities": [{"quantity": "the reaction energy, in eV", "methods_and_checks": [{"for": ["F₂"], "about": "Plane-wave PAW DFT on slabs in the DFT code, with no zero-point terms. A learned potential proposed the structures, r²SCAN+rVV10 converged them, and any other method is a single point on those. Where 17 saddles from the same search were set against experiments, mostly for small molecules on silicon and metals, r²SCAN+rVV10's energy from the gas was off by 0.38 eV on average (70% of their mean size), and too low in 16. Against seven measured activation energies of eliminations from silanes, halodisilanes and germanes in the gas, r²SCAN+rVV10 with zero-point terms was off by 0.18 eV on average (8%), and missed our mark on the changes between like reactions (0.28 eV off, or about 100% of their mean size). On those molecules ωB97M-V (7%) and CCSD(T) (5%) met our marks. The highest step of one atom's removal didn't predict the measured activation energies of eight whole etches of Si and SiO₂, and missed our mark. Three of those, all by halogens or their atoms, had a stage for which no path to a stable product was found, and the other five were off by 0.8 eV on average (about 80%). RPBE has no dispersion term, so can put a state that dispersion binds, as it does a large adsorbed molecule, far too high. The methods' agreement is therefore also counted without it."}, {"for": ["HF"], "about": "Plane-wave PAW DFT on slabs in the DFT code, with no zero-point terms. A learned potential proposed the structures, r²SCAN+rVV10 converged them, and any other method is a single point on those. Where 17 saddles from the same search were set against experiments, mostly for small molecules on silicon and metals, r²SCAN+rVV10's energy from the gas was off by 0.38 eV on average (70% of their mean size), and too low in 16. Against seven measured activation energies of eliminations from silanes, halodisilanes and germanes in the gas, r²SCAN+rVV10 with zero-point terms was off by 0.18 eV on average (8%), and missed our mark on the changes between like reactions (0.28 eV off, or about 100% of their mean size). On those molecules ωB97M-V (7%) and CCSD(T) (5%) met our marks. The highest step of one atom's removal didn't predict the measured activation energies of eight whole etches of Si and SiO₂, and missed our mark. Three of those, all by halogens or their atoms, had a stage for which no path to a stable product was found, and the other five were off by 0.8 eV on average (about 80%). RPBE has no dispersion term, so can put a state that dispersion binds, as it does a large adsorbed molecule, far too high. The methods' agreement is therefore also counted without it. A value “on a cluster” is a hybrid's on the slab, corrected to the named method on a cluster that is cut from it, and so isn't independent of that hybrid's."}], "members": [{"member": "F₂", "note": "Its own record lists a doubt. A search for the etchant's first reaction there has a record of its own.", "r²SCAN+rVV10": -6.43, "HSE06-D3(BJ)": -6.08, "rev-vdW-DF2": -6.04, "RPBE": -5.38, "ωB97M-V": -6.45}, {"member": "HF", "r²SCAN+rVV10": -0.01, "CCSD(T) on a cluster": 0.18, "HSE06-D3(BJ)": 0.27, "rev-vdW-DF2": 0.11, "RPBE": 0.51, "ωB97M-V": 0.04}], "agreement": {"margin": 0.03, "all methods but RPBE and CCSD(T) on a cluster": {"on_each_member's_sign": {"agree": 1, "disagree": 0, "too_close_to_tell": 1}, "on_each_pair's_order": {"agree": 1, "disagree": 0}}, "all methods": {"on_each_member's_sign": {"agree": 1, "disagree": 0, "too_close_to_tell": 1}, "on_each_pair's_order": {"agree": 1, "disagree": 0}}, "HSE06-D3(BJ) against r²SCAN+rVV10": {"on_each_member's_sign": {"agree": 1, "disagree": 0, "too_close_to_tell": 1}, "on_each_pair's_order": {"agree": 1, "disagree": 0}, "mean_difference": 0.315, "mean_absolute_difference_as_percent_of_the_mean_size": 9.8, "mean_absolute_difference_in_changes_between_members_as_percent_of_their_mean_size": 1.1}, "rev-vdW-DF2 against r²SCAN+rVV10": {"on_each_member's_sign": {"agree": 1, "disagree": 0, "too_close_to_tell": 1}, "on_each_pair's_order": {"agree": 1, "disagree": 0}, "mean_difference": 0.255, "mean_absolute_difference_as_percent_of_the_mean_size": 7.9, "mean_absolute_difference_in_changes_between_members_as_percent_of_their_mean_size": 4.2}, "ωB97M-V against r²SCAN+rVV10": {"on_each_member's_sign": {"agree": 1, "disagree": 0, "too_close_to_tell": 1}, "on_each_pair's_order": {"agree": 1, "disagree": 0}, "mean_difference": 0.015, "mean_absolute_difference_as_percent_of_the_mean_size": 1.1, "mean_absolute_difference_in_changes_between_members_as_percent_of_their_mean_size": 1.1}, "RPBE against r²SCAN+rVV10": {"on_each_member's_sign": {"agree": 1, "disagree": 0, "too_close_to_tell": 1}, "on_each_pair's_order": {"agree": 1, "disagree": 0}, "mean_difference": 0.785, "mean_absolute_difference_as_percent_of_the_mean_size": 24.4, "mean_absolute_difference_in_changes_between_members_as_percent_of_their_mean_size": 8.3}}}]}